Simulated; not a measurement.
{"property": "XPS core-level shifts at a defect", "host": "bixbyite Y₂O₃", "formula": "Y2O3", "space_group": "Ia-3", "defect": "Ge on a site of Y next to an interstitial H", "symbol": "Ge_Y–H_i(+2)", "charge": 2, "series": ["Core-level shifts of Ge in bixbyite Y₂O₃", "Core-level shifts of the host's atoms around a guest on a site of Y next to an interstitial H in bixbyite Y₂O₃"], "method": "Every value is calculated by DFT, and not measured, in the plane-wave PAW program VASP 6.6.1. The cell has 160 sites, on a lattice from r²SCAN in our DFT code, with one mean-value k-point, a cutoff of 410 eV, a finer grid for the density than usual and the PAW files Ge_d_GW, H, O and Y_sv. The start is the lowest state of this charge in an earlier search of many sites, shapes and spins, in r²SCAN and HSE06. Its relaxation is in the meta-GGA r²SCAN, as a closed shell. That state's bonds, charges and core levels are used to choose at most three atoms, within 5.5 Å of the defect. On that structure, r²SCAN, the screened hybrid HSE06 and the GGA PBEsol give each one's binding energy as the difference of two total energies (ΔSCF), without and with a whole core hole. Its electron leaves the cell, the valence electrons relax, and the atoms and the other core electrons are held. The hole has no spin, and there is no spin–orbit coupling. Such an energy holds a constant of the PAW file, so only its shift is given, from a reference in the same supercell. Our own code aligns each cell with the perfect one by its far atoms' core levels, and takes out the potential of a charged defect's images, as Kumagai and Oba's point charges (Phys. Rev. B 89, 195205) in the crystal's calculated static permittivity. Bader charges are from critic2, with the smooth valence density summed in the whole density's basins, so they can differ from all-electron ones. The warm-ups start from neutral atoms' density, which in a charged cell draws a harmless warning from VASP's mixer (BRMIX).", "definitions": "A positive shift is to a higher binding energy. It's that between two peaks of one sample, with one Fermi level, in the limit of few defects. A defect that moves the Fermi level also moves all the peaks together, which isn't counted. A charged defect's own potential is counted, with no screening by free carriers or by a nearby defect of the other sign. The initial-state part is from the Kohn–Sham core level in the ground state, and the screening part is the rest, which is negative where the electrons screen the hole better than at the reference. The final state is the one that an SCF with a closed shell reached, and there are no satellites, widths or intensities. Few atoms lie beside a dilute defect, so a shift doesn't show that its peak could be seen. A small v is a vacancy.", "lab_check": "This method missed its lab check, whose mark was a mean miss of 25%. On 36 shifts of a host's atom with one or two known bonds changed, r²SCAN's mean miss was 0.63 eV, or 56% of the measured shifts' mean size (59% in HSE06 and 52% in PBEsol). Of the 34 that were measured at 0.3 eV or more, it gave 33 the right sign and 1 almost no shift, but it gave the smaller shift of Si–H in silicon the wrong sign. All are lines of O, C, Si, Ge or As, so no metal's line was checked, and none was measured at a lone defect in a bulk crystal. They are of the same bond at a surface, at an interface or in a film, where its strain, screening and charge differ. Our shift was too large in 13 of the 14 where our defect was charged (mostly O–H), and too small in 15 of the 22 where it was neutral. On 6 shifts between two forms of a guest, mostly in heavily doped or implanted samples, r²SCAN's mean miss was 2.55 eV (89%), with every sign right. Most of that miss is from two shifts in SiO₂ between forms of opposite charge, which it made about 2.5 times too large.", "known_error": "In our tests in r²SCAN, a cell about twice as large moved 35 shifts at 16 charged defects by a mean 0.02 eV (1.5% of their mean size) and at most 0.08, and 12 shifts at 6 neutral ones by a mean 0.04 eV (6%) and at most 0.15, at a deep defect in silicon. A cutoff of 600 eV with harder PAW files for the light elements moved 20 shifts by a mean 0.01 eV (0.7%). Like atoms' core levels in the perfect cells differ by up to 0.04 eV, and mostly by under 0.01, so a shift of under 0.1 eV means little. Searching 61 defects again, with three times the random moves, found a lower state at 7 of their 183 stable charges (4%).", "notes": ["H has no core level."], "lines": [{"line": "Ge 2p", "atom": "Ge2", "which": "the defect's own Ge", "neighbours_in_r²SCAN": "4 O at 1.80 to 1.83 Å", "Bader_charge_in_r²SCAN_e": 2.39, "against": "the line of Ge_Y(+1) in the same crystal", "shift_eV": {"r²SCAN": 0.28, "HSE06": 0.29, "PBEsol": 0.27}, "agreement_between_methods": "The three methods agree on the sign. They span 0.02 eV, or 7% of their mean size.", "parts_in_r²SCAN_eV": {"initial_state": 0.26, "screening": 0.02}, "alignment_and_images_included_in_r²SCAN_eV": 0.23, "reference_sites_in_r²SCAN": [{"neighbours": "4 O at 1.82 Å", "Bader_charge_e": 2.39}]}, {"line": "O 1s", "atom": "O3", "which": "an O that is bonded to H, and is on or near a site of its own, 1.0 Å from the nearest part of the defect", "neighbours_in_r²SCAN": "1 H at 0.99 Å, 3 Y at 2.28 to 2.33 Å and 1 O at 2.61 Å", "Bader_charge_in_r²SCAN_e": -1.42, "against": "the line of O in the perfect crystal", "shift_eV": {"r²SCAN": 2.6, "HSE06": 2.65, "PBEsol": 2.39}, "agreement_between_methods": "The three methods agree on the sign. They span 0.26 eV, or 10% of their mean size.", "parts_in_r²SCAN_eV": {"initial_state": 1.86, "screening": 0.74}, "alignment_and_images_included_in_r²SCAN_eV": 0.45, "reference_sites_in_r²SCAN": [{"neighbours": "4 Y at 2.25 to 2.33 Å", "Bader_charge_e": -1.47}]}, {"line": "Y 3d", "atom": "Y9", "which": "the Y whose bonds the defect changes most, or one of several such, which is on or near a site of its own, 2.3 Å from the nearest part of the defect", "neighbours_in_r²SCAN": "6 O at 2.22 to 2.42 Å and 1 H at 2.33 Å", "Bader_charge_in_r²SCAN_e": 2.2, "against": "the line of Y on the same kind of site in the perfect crystal", "shift_eV": {"r²SCAN": 0.71, "HSE06": 0.75, "PBEsol": 0.67}, "shift_from_the_mean_line_of_all_its_sites_eV": {"r²SCAN": 0.69, "HSE06": 0.72, "PBEsol": 0.65}, "agreement_between_methods": "The three methods agree on the sign. They span 0.08 eV, or 11% of their mean size.", "parts_in_r²SCAN_eV": {"initial_state": 0.72, "screening": -0.01}, "alignment_and_images_included_in_r²SCAN_eV": 0.44, "reference_sites_in_r²SCAN": [{"share": 0.25, "neighbours": "6 O at 2.28 Å", "Bader_charge_e": 2.21, "shift_from_the_mean_eV": 0.08}, {"is_this_atom's": true, "share": 0.75, "neighbours": "6 O at 2.25 to 2.33 Å", "Bader_charge_e": 2.2, "shift_from_the_mean_eV": -0.03}]}], "structure_in_r²SCAN": {"shape": "One H lies between the sites, with 1 O at 0.99 Å. One Ge lies on a 6-fold site of Y, with 4 O at 1.80 to 1.83 Å. Those two atoms are 4.05 Å apart. The site of Y that holds Ge is of kind 2 of 2, which has 6 O at 2.25 to 2.33 Å in the perfect crystal.", "largest_force_eV_per_Å": 0.03, "triplet_above_the_closed_shell_at_this_structure_and_k_point_eV": 4.45, "nearest_and_most_shifted_atoms": {"columns": "atom, x, y and z (Å from the defect's middle), Bader charge (e), and initial-state shift (eV; Ge 2p, O 1s and Y 3d) from its own site in the perfect crystal, or for one of the defect's own atoms from its reference", "rows": ["H1 1.225 -1.296 -0.961 +0.62 –", "Ge2 -1.225 1.296 0.962 +2.39 +0.26", "O3 0.604 -0.598 -0.631 -1.42 +1.86", "O4 2.364 -2.500 -0.340 -1.46 +0.69", "O5 -2.413 2.217 1.953 -1.40 +1.58", "O6 -0.371 0.130 2.069 -1.38 +1.62", "O7 -0.357 2.288 -0.294 -1.38 +1.60", "O8 -2.335 0.299 -0.098 -1.41 +1.51", "Y9 1.373 -1.387 1.361 +2.20 +0.72", "O10 -0.141 -2.653 -2.767 -1.46 +0.50", "O11 2.814 -0.086 -2.734 -1.46 +0.53", "O12 0.385 2.915 2.367 -1.43 +0.07", "Y13 -1.337 -1.078 -1.794 +2.22 +0.66", "Y14 1.358 1.294 -1.758 +2.22 +0.84", "Y15 1.357 -4.067 -1.735 +2.22 +0.44", "Y16 4.026 -1.714 -1.725 +2.21 +0.44", "Y17 -1.352 4.261 -1.702 +2.20 +0.78", "Y18 -1.356 -1.731 3.587 +2.20 +0.77"]}, "references": {"Ge_Y(+1)": "One Ge lies on a 6-fold site of Y, with 4 O at 1.82 Å. The site of Y that holds Ge is of kind 2 of 2, which has 6 O at 2.25 to 2.33 Å in the perfect crystal."}, "primitive_cell_Å": ["5.3045 5.3045 5.3045", "5.3045 -5.3045 -5.3045", "-5.3045 5.3045 -5.3045"], "supercell_matrix": [[-1, 1, 0], [0, -1, 1], [1, 2, 1]], "nearest_image_Å": 15}, "run_times": ["r²SCAN relaxation in VASP, with core levels and a triplet's single point, 2 runs (160 to 161 atoms): 1,400 to 2,015 s each on 16 vCPUs (AMD EPYC, Intel Xeon).", "r²SCAN relaxation of the perfect cell in VASP, with core levels (160 atoms): 748 s on 16 vCPUs (AMD EPYC).", "r²SCAN single point in VASP, and its Bader charges in critic2, 3 runs (160 to 161 atoms): 571 to 1,003 s each on 16 vCPUs (AMD EPYC, Intel Xeon).", "r²SCAN single points without a core hole and with each, in VASP, from a semilocal warm-up, 4 runs (160 to 161 atoms): 994 to 1,763 s each on 16 vCPUs (AMD EPYC, Intel Xeon).", "HSE06 single point without a core hole, in VASP, from a semilocal warm-up, 3 runs (160 to 161 atoms): 3,792 to 5,679 s each on 16 vCPUs (AMD EPYC, Intel Xeon).", "HSE06 single point with a core hole, in VASP, from a semilocal warm-up, 7 runs (160 to 161 atoms): 2,953 to 4,831 s each on 16 vCPUs (AMD EPYC, Intel Xeon).", "PBEsol single points without a core hole and with each, in VASP, from a semilocal warm-up, 4 runs (160 to 161 atoms): 345 to 1,750 s each on 16 vCPUs (AMD EPYC, Intel Xeon).", "PBEsol single point without a core hole, in VASP, from a semilocal warm-up (160 atoms): 372 s on 16 vCPUs (AMD EPYC)."]}